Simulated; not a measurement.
{"formula": "SrPdZn", "space_group": "Pnma", "property": "phonon-limited electrical resistivity", "method": {"name": "Harmonic phonons and their coupling to the electrons by linear response in r²SCAN, without spin–orbit coupling, and then the Boltzmann equation, whose result our own script scales to the converged plasma energy", "program": "dft", "known_error": "In our tests it gave 0.35 to 1.6 times the measured resistivities of 37 compounds, and typically 0.85 times."}, "notes": ["The mesh of phonons stands for a supercell 12 Å wide. The electrons' smearing of 0.4 eV, with which the phonons were calculated, can hide a weak charge-density wave. For the sums over the Fermi surface, the phonons and their coupling were interpolated onto a much denser mesh.", "The resistivity that is given without an axis is the inverse of the conductivity's mean over directions, the mean free path is a mean too, and the plasma energy a root mean square.", "The mean free path isn't scaled to the converged plasma energy, and its convergence with the mesh for the Fermi surface wasn't checked. With an eighth of the points on the mesh for the Fermi surface, the resistivity comes out within 1%, and the wire's differs by under 1%. The full mesh's density of states is within 3% of the converged one. The phonons' own mesh wasn't refined. At q = (0, 0, 0.5), q = (0, 0.5, 0.5), q = (0.5, 0, 0.5) and q = (0.5, 0.5, 0.5) in the reciprocal axes of the cell that is given, where a distortion would double the primitive cell, the phonons are merely interpolated, so an instability there could be missed.", "In our tests on 20 superconductors, λ in r²SCAN was typically 1.5 times the value inferred from experiment."], "structure": {"cell": {"a": 7.509, "b": 4.557, "c": 7.791}, "sites": [["Sr", "4c", 0.0087, 0.25, 0.1961], ["Pd", "4c", 0.3081, 0.25, 0.9074], ["Zn", "4c", 0.1722, 0.25, 0.5828]], "relaxed_in": "r²SCAN", "starting_structure": "a calculated one from the Materials Cloud three-dimensional crystals database, as copied in the data set Massive Atomic Diversity"}, "values": {"resistivity_300K_microohm_cm": 16, "resistivity_by_axis_300K_microohm_cm": {"a": 20, "b": 12, "c": 17}, "resistivity_rise_300K_percent_per_K": 0.35, "resistivity_77K_microohm_cm": 3.2, "resistivity_of_8nm_wire_along_best_of_three_axes_300K_microohm_cm": 25, "current_weighted_mean_free_path_300K_nm": 12, "drude_lifetime_300K_fs": 17, "electronic_thermal_conductivity_by_wiedemann_franz_300K_W_per_m_K": 47, "plasma_energy_eV": 4.3, "plasma_energy_by_axis_eV": {"a": 3.9, "b": 4.8, "c": 4.2}, "root_mean_square_fermi_speed_1e6_m_per_s": 0.65, "states_of_both_spins_at_fermi_level_per_eV_per_atom": 0.37, "electron_phonon_coupling_lambda": 0.26, "transport_electron_phonon_coupling": 0.25, "phonon_energy_below_which_half_of_the_transport_coupling_lies_meV": 11, "phonon_energy_below_which_half_of_the_resistivity_at_77K_lies_meV": 9.9}, "ground_state": {"method": "r²SCAN", "program": "dft", "energy_above_hull_meV_per_atom": 0, "magnetic_order": "none"}, "notes_on_the_results": {"notes": ["In μΩ cm, the resistivity is 1207 times the transport coupling, λ_tr, over the square of the plasma energy in eV, times 0.98 for how fully 300 K excites the phonons, and times 0.97 for the rest: the current favours the states that scatter least, and the bands change within kT of the Fermi level. The rise with temperature and the value at 77 K are by Ziman's formula, which at 77 K lay 10 to 80% above the full Boltzmann equation in our tests.", "The wire is a square one along b, the best of three directions at right angles, whose walls scatter every electron diffusely. Wires in other directions may differ: in our two tests on cubic metals, they gave up to 7% more in NiAl, and about twice as much in ReO₃."]}, "run_times": {"this_property": ["r²SCAN single point, 2 runs (12 atoms): 8 s (45 k-points) and 39 s (320 k-points) on 4 vCPUs (Intel Xeon).", "r²SCAN relaxation (12 atoms, 160 k-points, 5 steps): 13 s on 16 vCPUs (Intel Xeon).", "r²SCAN DFPT electron–phonon coupling with its ground state, Boltzmann resistivity and Eliashberg equations (12 atoms, 216 k-points, 8-point q-mesh, 4,096-point fine k- and q-mesh): 87 min on 60 vCPUs (Intel Xeon).", "Together these used 87 vCPU-hours."]}}